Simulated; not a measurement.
{"formula": "RbAgPo", "space_group": "P6_3/mmc", "property": "relaxed structure and formation energy", "method": {"name": "r²SCAN+rVV10", "program": "our DFT code", "known_error": "On compounds with a large volume per atom in our tests, it missed measured formation enthalpies by 0.06 eV per atom and volumes by 1.7% on average."}, "notes": ["A learned potential took the relaxation's first steps, and DFT finished it. No distortion of lower symmetry was looked for, except any that an order of spins or orbitals brings, so the crystal may be unstable against one.", "The hull is built from a list of measured and predicted phases of these elements, in the same method. Most of those were relaxed by a learned potential and then loosely by DFT, which in a few left the potential's cell as it was.", "In our tests the cohesive energies of 22 transition metals missed by 0.4 eV per atom on average, and a compound carries its elements' errors in proportion.", "Without spin–orbit coupling, which lowers free atoms of Tl, Pb, Bi and Po, the cohesive energy is too high.", "The density takes Po's mass number as 209.", "The formation energy is relative to bcc Rb, fcc Ag and simple cubic Po.", "Nearly all the compounds of Po from which the hull is built are copies of like elements' compounds, so a missing competing phase is likelier than usual.", "Polonium has no stable isotope, so this crystal is radioactive.", "Without spin–orbit coupling, the gap in r²SCAN+rVV10 of a compound of Pb, Bi or Po can be far wider than the real one, as it is in PbTe and Bi₂Te₃.", "With spin–orbit coupling a gap in r²SCAN+rVV10 is usually too narrow, so it needn't be nearer the real one than the gap without."], "caution": "Some of these results are doubtful; see the notes after them.", "structure": {"cell": {"a": 4.934, "c": 10.132}, "sites": [["Rb", "2a", 0, 0, 0], ["Ag", "2c", "1/3", "2/3", 0.25], ["Po", "2d", "1/3", "2/3", 0.75]], "relaxed_in": "r²SCAN+rVV10", "before_relaxation": {"source": "a guess, made by putting other elements into another crystal's structure, with its cell estimated from like compounds, by learned potentials and a fit to DFT's volumes", "space_group": "P6_3/mmc", "cell": {"a": 4.974, "c": 10.407}, "sites": [["Rb", "2a", 0, 0, 0], ["Ag", "2c", "1/3", "2/3", 0.25], ["Po", "2d", "1/3", "2/3", 0.75]]}}, "values": {"formation_energy_eV_per_atom": -0.598, "energy_above_hull_meV_per_atom": 2, "cohesive_energy_eV_per_atom": 2.75, "band_gap_eV": 0.1, "gap_is_direct": true, "least_direct_gap_eV": 0.1, "density_g_per_cm3": 6.25, "volume_Å3_per_atom": 35.61, "magnetic_order": "none", "formation_energy_with_spin_orbit_eV_per_atom": -0.537, "band_gap_with_spin_orbit_eV": 0.0, "states_at_fermi_level_with_spin_orbit_per_eV_per_atom": 0.001, "dimensions_of_bonding": 3, "is_polar": false, "nearest_neighbours_Å": {"Ag–Po": 2.85, "Rb–Ag": 3.81}, "neighbours": {"Rb": "6 Ag at 3.81 Å and 6 Po at 3.81 Å", "Ag": "3 Po at 2.85 Å and 6 Rb at 3.81 Å", "Po": "3 Ag at 2.85 Å and 6 Rb at 3.81 Å"}, "lowest_mixture_of_other_formulas": [{"formula": "RbPo", "space_group": "Pbam", "share_of_atoms": 0.667, "formation_energy_eV_per_atom": -0.9, "structure_is_by_analogy": true}, {"formula": "Ag", "share_of_atoms": 0.333}], "energy_above_that_mixture_meV_per_atom": 2}, "notes_on_the_results": {"notes": ["The values with spin–orbit coupling rest on a further run, with no atom moved. All the others leave it out. In our tests on six compounds, our DFT code and VASP differed by 0.01 eV per atom on average in the coupling's effect on the formation energy. The states at the Fermi level that it has with the coupling are averaged over about 0.1 eV, and the mesh of k-points doesn't resolve so few.", "With a gap as narrow as this crystal's, r²SCAN+rVV10 can put the wrong valley lowest, as it does in Ge.", "Another structure of this formula, one built by analogy with a form of RbAuTe, in space group Pmma, lies 53 meV per atom above the crystal.", "The relaxed crystal is itself among the listed phases, one built by analogy with a form of RbAgTe.", "No moments survive from a start with parallel spins.", "The band gap is direct, at Γ.", "With spin–orbit coupling it has no gap, as the valence and conduction bands touch."]}, "run_times": {"relaxation_and_ground_state": ["The learned potential PET-MAD, first guess at the structure, which DFT may not use (6 atoms): 15 s on 4 vCPUs (Intel Xeon).", "Our DFT code, r²SCAN+rVV10 single point, 5 runs (6 atoms): from 5 s (75 k-points, light settings) to 28 s (75 k-points, spin-polarised) on 4 vCPUs, summing to 69 s.", "Our DFT code, r²SCAN+rVV10 relaxation (6 atoms, 256 k-points, 13 steps): 38 s on 16 vCPUs (AMD EPYC).", "Our DFT code, r²SCAN+rVV10 relaxation (6 atoms, 256 k-points, 3 steps): 45 s on 4 vCPUs (Intel Xeon).", "Our DFT code, r²SCAN+rVV10 single point with band energies, 2 runs (6 atoms, 147 k-points): 14 s (bands at 3 k-points) and 30 s (bands at 84 k-points) on 4 vCPUs (Intel Xeon).", "Our DFT code, r²SCAN+rVV10+SOC single point with band energies (6 atoms, 75 k-points, bands at 7 k-points): 60 s on 4 vCPUs (Intel Xeon).", "Our DFT code, r²SCAN+rVV10+SOC single point with band energies (6 atoms, 75 k-points, with a search for the band edges over many further k-points): 98 s on 16 vCPUs (Intel Xeon).", "Our DFT code, r²SCAN+rVV10+SOC single point with density of states (6 atoms, 108 k-points, 864-point k-mesh for the density of states): 28 s on 16 vCPUs (AMD EPYC).", "Together these used 59 vCPU-minutes."]}}